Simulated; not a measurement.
{"formula": "SrCrO4", "space_group": "P2_1/c", "property": "an insulator's gap by GW with its levels iterated, and r²SCAN's screening held", "method": {"name": "evGW₀, starting from the crystal as relaxed in r²SCAN", "program": "VASP 6.6.1; our DFT code", "as_run": ["evGW₀, by VASP on top of our DFT code's G₀W₀, on the structure that r²SCAN relaxed in our DFT code, without spin–orbit coupling or phonons. The levels in G are iterated, while the orbitals and the screening stay r²SCAN's."], "by_quantity": ["band gap, least direct gap: evGW₀"], "in_general": "The quasiparticle levels are put back into the Green's function until they reproduce themselves, while the orbitals and the screening stay r²SCAN's. That suits s and p semiconductors, and fails where r²SCAN's bands are poor. Spin–orbit coupling and phonons are left out. On nine simple solids it missed measured gaps, with phonons' effect removed, by 0.1 eV on average and 0.4 at worst. Those tests extrapolated the basis, where this calculation takes our DFT code's correction for it, and their errors needn't hold where compact d or f levels form a band edge. Our DFT code calculates the first step and VASP the further cycles. Our own scripts extrapolate the first step in k-points, apply our DFT code's correction for the incomplete basis, add the cycles' change, and interpolate onto denser bands."}, "notes": ["evGW₀, by VASP on top of our DFT code's G₀W₀, on the structure that r²SCAN relaxed in our DFT code, without spin–orbit coupling or phonons. The levels in G are iterated, while the orbitals and the screening stay r²SCAN's."], "caution": "Some of these results are doubtful; see the notes after them.", "values": {"band_gap_by_evGW₀_in_eV": 5.55, "least_direct_gap_by_evGW₀_in_eV": 5.59}, "structure": {"cell": {"a": 6.734, "b": 7.392, "c": 8.595, "beta": 126.57}, "sites": [["Sr", "4e", 0.1709, 0.1578, 0.2731], ["Cr", "4e", 0.3119, 0.6652, 0.1971], ["O", "4e", 0.1199, 0.6618, 0.6197], ["O", "4e", 0.2003, 0.5046, 0.2568], ["O", "4e", 0.33, 0.6019, 0.0238], ["O", "4e", 0.4071, 0.2202, 0.1217]], "relaxed_in": "r²SCAN", "starting_structure": "a measured one from the Crystallography Open Database"}, "notes_on_the_results": {"notes": ["Band gap by evGW₀: 5.55 eV, indirect, from the zone-boundary point k = (0.5, 0, 0) to Γ. The least direct gap is 5.59 eV, at the zone-boundary point k = (0.5, 0, 0). Other k-points, in another valley or along a flat band, lie so near an edge in energy that whether the gap is direct is too close to tell. Taken at face value, the valence band is 0.04 eV lower at Γ than at the zone-boundary point k = (0.5, 0, 0), and the conduction band is about as high at a point near k = (0.1, 0.17, 0.13) as at Γ. Here k is in the reciprocal axes of the conventional cell.", "Between the two edge states r²SCAN gives a gap of 3.14 eV, one step of GW from it gives 5.06 and evGW₀ gives 5.55.", "One step keeps only the share Z of the correction, 0.74 at the top and 0.75 at the bottom.", "Convergence: the first step is our DFT code's, extrapolated in its k-mesh, and with that program's own correction for its incomplete basis, which VASP's cycles lack. What the cycles add to it is VASP's, on 4 k-points with the screening cut off at 100 eV. The numerical error is about ±0.31 eV, its largest part from the first step. That error's share from the basis isn't measured for this crystal, but is taken as 40% of G₀W₀'s correction for it, and at least 0.25 eV, with more for the cycles.", "The compact d levels of Cr converge very slowly with the basis in GW, so where they form a band edge, the gap rests on our DFT code's correction for that basis, and may be off by a few tenths of an eV. But its accuracy isn't established for Cr, where the error may be larger."], "on_the_method": {"caveats": ["The compact d levels of Cr converge very slowly with the basis in GW, so where they form a band edge, the gap rests on our DFT code's correction for that basis, and may be off by a few tenths of an eV. But its accuracy isn't established for Cr, where the error may be larger.", "The numerical error is about ±0.31 eV, its largest part from the first step. That error's share from the basis isn't measured for this crystal, but is taken as 40% of G₀W₀'s correction for it, and at least 0.25 eV, with more for the cycles."], "uncertainty_of_the_calculation": {"band gap": "0.31 eV"}}}, "run_times": {"this_calculation": ["Our DFT code, G₀W₀@r²SCAN quasiparticle energies with their ground state (24 atoms, 8 k-points, 876 bands, 100 eV screening cutoff): 41 s on 4 vCPUs (AMD EPYC).", "Our DFT code, G₀W₀@r²SCAN quasiparticle energies with their ground state (24 atoms, 20 k-points, 876 bands, 100 eV screening cutoff): 44 s on 16 vCPUs (AMD EPYC).", "Our DFT code, G₀W₀@r²SCAN quasiparticle energies without the basis correction, with their ground state (24 atoms, 20 k-points, 876 bands, 100 eV screening cutoff): 80 s on 16 vCPUs (Intel Xeon).", "Our DFT code, G₀W₀@r²SCAN quasiparticle energies with the basis correction, with their ground state (24 atoms, 20 k-points, 574 bands, 101 eV screening cutoff): 2.3 min on 16 vCPUs (Intel Xeon).", "Our DFT code, r²SCAN single point with band energies (24 atoms, 36 k-points, bands at 6 k-points): 19 s on 4 vCPUs (Intel Xeon Platinum 8488C)."]}}